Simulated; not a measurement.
{"formula": "Cs2U3S8", "space_group": "C2/m", "property": "magnetic ground state among collinear orders", "method": {"name": "r²SCAN+rVV10", "program": "dft", "known_error": "On compounds of Ce, Yb and the actinides in our tests, it told rightly whether a magnet has a net moment or is an antiferromagnet in 29 of 41, and gave moments to 30 of 43 that have no magnetic order. Its competing phases and elements may have used any of our builds. Put on one zero, their energies agreed within 0.13 meV per atom in nine of ten, but about one magnetic run in fifty ended in another state."}, "notes": ["The moments are spins alone, and a site's is that within a sphere whose radius is about 0.4 of its atom's shortest bond.", "A label such as U1 counts that element's sites, in the structure's order.", "The values with spin–orbit coupling rest on a further run, with no atom moved and the spins started along c. All the others leave it out. A small change in an actinide's spin doesn't show that the coupling matters little.", "A partly filled 5f shell has several states in r²SCAN, and a calculation can end in one that is up to 0.1 eV per atom above the lowest, with another gap and another ranking of the magnetic orders.", "The moments on uranium are the spins alone, without the orbital moment, which opposes the spin and is usually as large or larger. The real moments on uranium, and their order, may be quite different, or they may vanish.", "The fillings of the 5f orbitals in these states weren't compared, so some of the difference between them may not be a coupling of the spins.", "r²SCAN puts the filled 5f levels of uranium too high and the empty ones too low, so the real gap may be much wider than r²SCAN's.", "The ground state's two gaps alone don't show whether spin–orbit coupling has inverted the bands."], "caution": "Some of these results are doubtful; see the notes after them.", "values": {"magnetic_order": "ferrimagnetic", "kind_of_order_is_decided_in_this_method": true, "net_moment_μB_per_formula_unit": 2.0, "magnetisation_T": 0.053, "site_moments_μB": {"U1": -1.19, "U2": 1.56, "S2": -0.07}, "with_spin_orbit": {"sizes_of_spin_moments_μB": {"U": {"from": 1.08, "to": 1.43}}, "net_spin_moment_μB_per_formula_unit": 1.86}, "without_it_on_the_same_k_points": {"sizes_of_spin_moments_μB": {"U": {"from": 1.19, "to": 1.56}}, "net_spin_moment_μB_per_formula_unit": 2.0}, "list_of_orders": [{"order": "spins opposed in none of the U2–U2 pairs at 3.95 Å, half of the U1–U2 pairs at 4.05 Å and all at 8.13 Å", "energy_meV_per_magnetic_atom": -7.0}, {"order": "spins opposed in none of the U2–U2 pairs at 3.95 Å, half of the U1–U2 pairs at 4.05 Å and none at 8.13 Å", "energy_meV_per_magnetic_atom": -7.0}, {"order": "spins opposed in all of the U2–U2 pairs at 3.95 Å, none of the U1–U2 pairs at 4.05 Å and half at 8.13 Å", "energy_meV_per_magnetic_atom": -5.5}, {"order": "the ground state's order (spins opposed in none of the U2–U2 pairs at 3.95 Å, all of the U1–U2 pairs at 4.05 Å and all at 8.13 Å)", "energy_meV_per_magnetic_atom": -0.3}, {"order": "parallel spins", "energy_meV_per_magnetic_atom": 0}]}, "structure": {"cell": {"a": 16.423, "b": 8.114, "c": 6.945, "beta": 107.65}, "sites": [["Cs", "4i", 0.2681, 0, 0.8327], ["U", "2a", 0, 0, 0], ["U", "4h", 0, 0.2588, 0.5], ["S", "4i", 0.0888, 0, 0.3939], ["S", "4i", 0.4008, 0, 0.5322], ["S", "8j", 0.0876, 0.2234, 0.8844]], "relaxed_in": "r²SCAN+rVV10", "starting_structure": "a calculated one from the Open Quantum Materials Database"}, "ground_state": {"method": "r²SCAN+rVV10", "program": "dft", "energy_above_hull_meV_per_atom": 38}, "notes_on_the_results": {"notes": ["By their coarse meshes of k-points, the list's energies can be several meV off.", "Spins are parallel out to 3.91 Å, and opposed in all of the U1–U2 pairs at 4.06 Å and in none of the U2–U2 pairs at 4.20 Å.", "This is the lowest state found from 14 collinear starts. The list's distances and energies, per U, are from rougher runs with fewer k-points, on the structure relaxed from parallel spins. With the two compared states relaxed and with the full k-points, this state lies 26 meV per U below parallel spins. The order that is lowest in the list ends 5.2 meV per U above this one. The list leaves out further states, from 0.0 up.", "This order ends lower than in the list, after a relaxation that shifts atoms by up to 0.06 Å."]}}